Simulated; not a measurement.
{"formula": "LaTiO3", "space_group": "Pnma", "property": "a calculation that gave no result", "of": {"calculation": "a search for hops in a learned potential", "settings": {"ion": "O", "by": "interstitial"}}, "method": {"name": "a search for hops in a learned potential, for the crystal as relaxed in r²SCAN+U (U = 1.4 eV on Ti)", "program": "UPET 0.3.1, and the DFT code"}, "notes": ["The remaining notes are on the crystal's structure and ground state.", "r²SCAN+U can choose the wrong magnetic order, or give one to a crystal that really has none.", "A U can give moments to a compound with one d electron that really has none, as it does the metal SrVO₃, and VO₂, whose ions really pair."], "caution": "The crystal's structure or ground state is in some doubt; see the notes after the results.", "structure": {"cell": {"a": 5.637, "b": 7.963, "c": 5.621}, "sites": [["La", "4c", 0.0517, 0.25, 0.4922], ["Ti", "4a", 0, 0, 0], ["O", "4c", 0.4907, 0.25, 0.585], ["O", "8d", 0.1999, 0.5424, 0.7093]], "relaxed_in": "r²SCAN+U (U = 1.4 eV on Ti)", "starting_structure": "a measured one from the Crystallography Open Database"}, "ground_state": {"method": "r²SCAN+U", "program": "dft", "energy_above_hull_meV_per_atom": 0, "magnetic_order": "antiferromagnetic"}, "notes_on_the_results": {"notes": ["No barrier is given for interstitial O in all three directions, since the search in the learned potential failed to reach the saddle of a hop that may decide the barrier. So DFT had no sound path to calculate. The search ran in the learned potential PET-OMat, in a supercell of 80 atoms that repeats every 11.2 Å, with the crystal's lattice held. The interstitial and its saddles were then relaxed again in a cell of 320 atoms (15.9 Å), whose energies are given. The potential has no notion of charge. The interstitial can rest in several forms. Form A is a pair of O atoms 2.28 Å apart that share one O2 site. Form B, which is 0.02 eV higher, is a pair of O atoms 2.25 Å apart that share one O1 site. Form C, which is 0.03 eV higher, is a pair of O atoms 2.25 Å apart that share one O2 site. Form D, which is 0.09 eV higher, is a pair of O atoms 2.28 Å apart that share one O1 site. Energies are counted from the interstitial's lowest form. The interstitial's lowest hops are one from form A to form A, in which 3 atoms move together, by 1.48, 1.21 and 0.85 Å, with its saddle at 0.31 eV; one from form B to form C, in which 3 atoms move together, by 1.42, 1.16 and 0.80 Å, at 0.35 eV; one from form A to form A, in which 3 atoms move together, by 1.48, 1.22 and 0.85 Å, at 0.36 eV; one from form B to form C, in which 3 atoms move together, by 1.52, 1.29 and 0.84 Å, at 0.40 eV; one from form C to form D, in which 3 atoms move together, by 1.39, 1.21 and 0.80 Å, at 0.44 eV. Of 33 candidate hops, 22 were followed to a saddle, and 10 of those proved to be several hops in a row. As the potential relaxes them, without DFT, the hops that it followed to a saddle cross the crystal in all three directions at 0.68 eV, which is at best an upper limit. That figure doesn't count as a value. Halfway along, and roughly relaxed by the potential in the smaller cell, 2 hops whose saddles weren't reached lie at 0.26 eV and 0.57 eV. The search broke down there, so that is no result. Their bands had their highest images at 12.89 eV and 44.84 eV when given up, which is no result either. Every barrier, place, length and energy here, but the perfect crystal's, comes from structures that the learned potential relaxed and DFT didn't. Fixed settings of the search for hops, unless a run says otherwise: BFGS relaxes the defect's forms to 0.015 eV/Å or for 150 steps, whichever comes first. A band starts with 5 to 9 images between its ends, and has springs of 1 eV/Å² and the improved tangent. FIRE moves it to 0.3 eV/Å or for 25 steps, and then, with its top image climbing and looser limits for the others, to 0.04 eV/Å or for 80 steps. A band that passes a resting place is split there. A top image that hasn't settled is then moved on its own, by BFGS. A hop is given up if its ends relax to other places, if over 0.12 eV/Å is left on its top image, or if an atom jumps over 2.2 Å between images. In a larger cell BFGS relaxes each form and saddle to 0.01 eV/Å or for 110 steps, with a saddle kept from moving along its band. Any band still running 120 minutes into the search is stopped, and so is any relaxation at 180 minutes. In the supercell the potential has 0.32 eV for the saddle that limits its own easiest path, and on the same structures, with no atom moved, a second potential, MACE-MPA-0, has 0.24 eV.", "The remaining notes are on the crystal's structure and ground state.", "The lowest calculated mixture of competing phases rests on the fitted energy of Ti, with which that metal's compounds are usually off by 0.1 eV for each of its atoms, and seldom by over 0.3. Alloys and other metal-rich compounds of Ti are left out in r²SCAN+U, and one of them might lower the mixture."]}, "run_times": {"this_calculation": ["The learned potential PET-OMat, relaxations and nudged elastic bands for an interstitial's hops (81 atoms, at least 22 paths, minima and saddles relaxed again with 321 atoms): 24 min on 16 vCPUs (Intel Xeon)."]}}